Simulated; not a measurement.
{"formula": "LiGaSiO4", "space_group": "R3", "property": "effective masses", "method": {"name": "r²SCAN without spin–orbit coupling or phonons, as the bare bands' conductivity masses, averaged over each edge's carriers at 300 K", "program": "The DFT code and BoltzTraP2 26.3.1", "known_error": "We have no test on bands as narrow as its holes', whose masses depend strongly on the functional, and whose real carriers often hop as small polarons, while in our tests the electrons' masses of 12 semiconductors were 8% off HSE06's."}, "notes": ["A carrier's mass is the harmonic mean over directions.", "The distance to the next band is the least at one k-point, among the states within 0.1 eV of the edge.", "Coordinates of k are in the reciprocal axes of the conventional cell.", "The remaining notes are on the crystal's structure and ground state.", "The gap in r²SCAN is typically 20 to 30% too narrow, by our tests."], "values": {"electron_mass_mₑ": 0.49, "electron_masses_by_direction_mₑ": {"in the ab plane": 0.5, "along c": 0.49}, "electron_density_of_states_mass_mₑ": 0.49, "effective_density_of_conduction_states_at_300_K_per_cm3": 8.6e+18, "conduction_bottom_at": "Γ", "distance_to_the_next_conduction_band_eV": 2.17, "hole_mass_mₑ": 8.8, "hole_masses_by_direction_mₑ": {"in the ab plane": 9.0, "along c": 8.5}, "hole_density_of_states_mass_mₑ": 9.6, "effective_density_of_valence_states_at_300_K_per_cm3": 7.5e+20, "valence_top_at": "near k = (0, 0, 0.34)", "distance_to_the_next_valence_band_eV": 0.01}, "structure": {"cell": {"a": 13.642, "c": 9.082}, "sites": [["Li", "9b", 0.0168, 0.2069, 0], ["Li", "9b", 0.143, 0.6881, 0.1639], ["Ga", "9b", 0.0194, 0.2152, 0.3319], ["Ga", "9b", 0.1376, 0.6805, 0.4985], ["Si", "9b", 0.0126, 0.2099, 0.6666], ["Si", "9b", 0.1373, 0.6833, 0.833], ["O", "9b", 0.0016, 0.3235, 0.6655], ["O", "9b", 0.0123, 0.6714, 0.8334], ["O", "9b", 0.0733, 0.2034, 0.5141], ["O", "9b", 0.0818, 0.207, 0.81], ["O", "9b", 0.1038, 0.2149, 0.1759], ["O", "9b", 0.2024, 0.7394, 0.678], ["O", "9b", 0.2109, 0.7576, 0.974], ["O", "9b", 0.2173, 0.7682, 0.342]], "relaxed_in": "r²SCAN", "starting_structure": "a measured one from the Crystallography Open Database"}, "ground_state": {"method": "r²SCAN", "program": "dft", "energy_above_hull_meV_per_atom": 0, "magnetic_order": "none"}, "notes_on_the_results": {"notes": ["The valence band comes within 0.02 eV of its top at Γ too."]}, "run_times": {"this_property": ["r²SCAN single point with band energies, 5 runs (42 atoms, 3×3×3 k-mesh): from 20 s (bands at 23 k-points) to 1.8 min (bands at 186 k-points) on 16 vCPUs (AMD EPYC), summing to 7.0 min.", "r²SCAN single point with band energies (42 atoms, 3×3×3 k-mesh, bands at 1 k-point): 24 s on 4 vCPUs (AMD EPYC).", "BoltzTraP2, band interpolation and Boltzmann transport (42 atoms, 11 bands, 358 irreducible k-points): 5 s on 4 vCPUs (Intel Xeon).", "Together these used 1.9 vCPU-hours."]}}